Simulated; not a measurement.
{"formula": "Na3PaPu2Te6", "space_group": "C2/m", "property": "Bader charges", "method": {"name": "r²SCAN+rVV10, with Bader's analysis of the density", "program": "our DFT code", "known_error": "In our tests on over 100 crystals, our DFT code's and VASP's mean charges of an element differed by 0.01 e in the median, and by about 0.3 e at most, in perchlorates, where our DFT code's match a calculation with all the electrons."}, "notes": ["A Bader charge is not an oxidation state: in a salt it's usually smaller, and in an alloy it also counts how the atoms share the space.", "Our own script averages the atoms' charges, and gives any maximum of the density on a bond between two like atoms of a non-metal or metalloid to those atoms.", "Electrons between the atoms, as in an electride, count as an atom's unless the density has a maximum there.", "The values leave out spin–orbit coupling.", "The remaining notes are on the crystal's structure and ground state.", "Few compounds of Pa have been made, so a missing competing phase is likelier than usual.", "A partly filled 5f shell has several states in r²SCAN, and a calculation can end in one that is up to 0.1 eV per atom above the lowest, with another gap and another ranking of the magnetic orders. In our tests, r²SCAN's volumes for metals with moments on uranium, plutonium or americium ran from 6% too small to 15% too large.", "DFT can miss strong correlation in the 5f bands of protactinium and plutonium, so the real states at the Fermi level may be quite different.", "r²SCAN+rVV10 can give a metal moments that are too large, or that the real one lacks, and can choose the wrong order."], "caution": "The crystal's structure or ground state is in some doubt; see the notes after the results.", "values": {"mean_charges_e": {"Na": 0.86, "Pa": 1.9, "Pu": 1.52, "Te": -1.25}, "mean_basin_volumes_Å3": {"Na": 10.2, "Pa": 23.6, "Pu": 23.9, "Te": 48.1}}, "structure": {"cell": {"a": 7.8, "b": 13.552, "c": 7.834, "beta": 109.5}, "sites": [["Na", "2a", 0, 0, 0], ["Na", "4g", 0, 0.3316, 0], ["Pa", "2d", 0, 0.5, 0.5], ["Pu", "4h", 0, 0.1669, 0.5], ["Te", "4i", 0.2532, 0, 0.7398], ["Te", "8j", 0.2432, 0.337, 0.7412]], "relaxed_in": "r²SCAN+rVV10", "starting_structure": "a calculated one from the Alexandria database"}, "ground_state": {"method": "r²SCAN+rVV10", "program": "our DFT code", "energy_above_hull_meV_per_atom": 0, "magnetic_order": "ferromagnetic"}, "notes_on_the_results": {"notes": ["The remaining notes are on the crystal's structure and ground state.", "The ground state's moments on protactinium and plutonium are the spins alone, without the orbital moments that spin–orbit coupling brings. The real moments on protactinium and plutonium, and their order, may be quite different, and in many such metals they vanish."]}, "run_times": {"this_property": ["Our DFT code, r²SCAN+rVV10 single point with Bader charges (12 atoms, 384 k-points, spin-polarised): 2.4 min on 16 vCPUs (AMD EPYC)."]}}